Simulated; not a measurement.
{"formula": "Eu(BF4)Cl", "space_group": "Pmn2_1", "property": "electric field gradients and quadrupole couplings", "method": {"name": "r²SCAN", "program": "dft", "known_error": "In our tests on 74 crystals, none a known magnet or with a U, 83 quadrupole couplings lay typically 10% from the measured ones, but small ones can be far off, and in four salts with nearly degenerate d orbitals Fe's Mössbauer splittings were mostly 1.6 to 3 times too large."}, "notes": ["The gradients are for atoms at rest. Vzz is the tensor's principal value of largest size. A coupling is the size of eQVzz/h, for the isotope's tabulated quadrupole moment Q (Stone, IAEA, INDC(NDS)-0833, 2021). A site's number counts its element's sites in the structure's order.", "Spin–orbit coupling is left out, which can move the gradients at and beside Eu. In our tests it moved some heavy elements' by next to nothing, and Bi's in Bi₂Se₃ by over half.", "We haven't compared a gradient at Eu with measurement, so the known error doesn't cover it.", "The gradients are those of the magnetic state, whose order, uneven filling of the orbitals or slight distortion can give a site a gradient or an asymmetry that the structure's symmetry forbids. Where it makes a site's atoms differ, the largest is given. An NQR line leaves out the hyperfine field of that order, which would split it.", "The remaining notes are on the crystal's structure and ground state.", "r²SCAN can make the volume of a compound of divalent Eu 5% too small.", "r²SCAN puts europium's filled 4f states too high, so the real gap may be much wider than r²SCAN's.", "r²SCAN can choose the wrong magnetic order, or give one to a crystal that really has none."], "caution": "The crystal's structure or ground state is in some doubt; see the notes after the results.", "values": {"sites": {"Eu": {"Vzz_1e21_V_per_m2": -4.51, "asymmetry": 0.19, "isotope": "151Eu", "quadrupole_coupling_size_MHz": 98.5, "highest_NQR_line_MHz": 29.3}, "B": {"Vzz_1e21_V_per_m2": -0.24, "asymmetry": 0.74, "isotope": "11B", "quadrupole_coupling_size_MHz": 0.232, "highest_NQR_line_MHz": 0.126}, "Cl": {"Vzz_1e21_V_per_m2": 0.88, "asymmetry": 0.44, "Vzz_axis": "towards a neighbouring F", "isotope": "35Cl", "quadrupole_coupling_size_MHz": 1.74, "highest_NQR_line_MHz": 0.895}, "F1": {"Vzz_1e21_V_per_m2": 16.0, "asymmetry": 0.05}, "F2": {"Vzz_1e21_V_per_m2": 14.1, "asymmetry": 0.13}, "F3": {"Vzz_1e21_V_per_m2": 14.7, "asymmetry": 0.2}}}, "structure": {"cell": {"a": 5.097, "b": 8.903, "c": 4.412}, "sites": [["Eu", "2a", 0, 0.1985, 0], ["B", "2a", 0, 0.6289, 0.0827], ["Cl", "2a", 0, 0.973, 0.4977], ["F", "2a", 0, 0.4821, 0.9767], ["F", "2a", 0, 0.6341, 0.3973], ["F", "4b", 0.2274, 0.7045, 0.9793]], "relaxed_in": "r²SCAN", "starting_structure": "a guess, made by putting other elements into another crystal's structure, and relaxing or resizing it with learned potentials"}, "ground_state": {"method": "r²SCAN", "program": "dft", "energy_above_hull_meV_per_atom": 0, "magnetic_order": "ferromagnetic", "kind_of_order_is_decided_in_this_method": false}, "notes_on_the_results": {"notes": ["By Löwdin's projections, Cl's p orbital along the axis of Vzz holds 1.81 electrons, and the two across it 1.82 each on average. These counts move charge from anions to cations, so they compare only between sites with like neighbours, and to about 0.03 electron. In our tests an imbalance of under 0.2 electron followed the gradient poorly.", "The remaining notes are on the crystal's structure and ground state.", "The magnetic order is undecided, since the lowest states are too close to rank with confidence.", "The gap depends on the order: in r²SCAN and on the same k-points, another state, with opposed spins and no net moment, has a gap that is 0.07 eV wider."]}, "run_times": {"this_property": ["r²SCAN single point with electric field gradients (14 atoms, 320 k-points, spin-polarised): 47 s on 16 vCPUs (Intel Xeon).", "r²SCAN single point (14 atoms, 320 k-points, spin-polarised): 2.0 min on 16 vCPUs (Intel Xeon).", "Together these used 44 vCPU-minutes."]}}